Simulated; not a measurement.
{"formula": "Mg5Se4S", "space_group": "Immm", "property": "point defect", "of": {"defect": "interstitial Mg"}, "method": {"name": "r²SCAN supercell at one k-point, searched from several starting structures in PBEsol, corrected for its size, and set against HSE06's band edges", "program": "VASP 6.6.1, with our DFT code for the band edges and the permittivity, and pydefect 0.10.1 for the correction"}, "notes": ["Charges from +2 to −2 were calculated, in a supercell of 60 atoms whose images lie 11.5 Å apart. There, at one mean-value k-point, away from Γ, VASP relaxed 13 defect structures with PBEsol, and then, with r²SCAN, the best at each charge that the defect held. A relaxation stops, often at its first step in the second functional, once it is predicted to gain under 4 meV more in the first or 8 meV in the second, and that gain is counted. One that runs out of steps may have up to 50 meV left. The size correction (after Kumagai and Oba) uses a static permittivity of 16.7 to 18.6 by axis.", "Aligned by the mean electrostatic potential, HSE06's valence-band top lies 0.33 eV below r²SCAN's, and its conduction-band bottom 0.10 eV below r²SCAN's, whose gap is 2.47 eV with the supercell's settings. Unless it is said below, a deep level stays put while those edges move, so its depth changes by that edge's shift.", "Only its likeliest places were calculated, so a lower one may have been missed. Only the nearest neighbours are listed, so longer bonds may be left out. HSE06 often makes so wide a gap too narrow, by a few tenths of an eV or, in the widest, by over 2 eV, so levels may lie further from one edge or both than is given, and one just inside the true gap may be missed. The edges' error also passes into the formation energies of charged states, and of those with a shallow or localised carrier.", "The remaining notes are on the crystal's structure and ground state.", "The gap in r²SCAN is typically 20 to 30% too narrow, by our tests."], "caution": "Some of these results are doubtful; see the notes after them.", "structure": {"cell": {"a": 3.83, "b": 5.422, "c": 19.167}, "sites": [["Mg", "2a", 0, 0, 0], ["Mg", "4i", 0, 0, 0.2016], ["Mg", "4i", 0, 0, 0.4055], ["Se", "4j", 0.5, 0, 0.0991], ["Se", "4j", 0.5, 0, 0.302], ["S", "2d", 0.5, 0, 0.5]], "relaxed_in": "r²SCAN", "starting_structure": "a calculated one from the Alexandria database"}, "values": {"host_band_gap_eV": 2.69, "stable_charges": [2, 1], "further_charges_may_be_stable": true, "transition_levels": [{"charges": "+2/+1", "above_valence_band_eV": null, "below_conduction_band_eV": null}], "formation_energy_with_fermi_level_at_valence_band_top_eV": {"+2": -1.28, "+1": null}, "formation_energy_with_fermi_level_in_mid_gap_eV": 1.41, "growth_for_these_energies": {"favours_the_defect": "most", "chemical_potentials_from_elements_at_0_K_eV": {"Mg": 0.0}, "in_equilibrium_with": ["the phases into which the crystal would decompose, in its place", "elemental Mg"]}, "opposite_growth": {"chemical_potentials_from_elements_at_0_K_eV": {"Mg": -2.91}, "in_equilibrium_with": ["the phases into which the crystal would decompose, in its place", "solid MgSe from the Materials Project", "solid MgSe₂ from the Materials Project"], "adds_to_formation_energy_eV": 2.91}, "unpaired_electrons": {"+2": 0, "+1": 1}}, "ground_state": {"method": "r²SCAN", "program": "our DFT code", "energy_above_hull_meV_per_atom": 17, "magnetic_order": "none"}, "notes_on_the_results": {"notes": ["It isn't known whether the defect can turn negative.", "At a charge of +2, it has 1 S at 2.31 Å, 3 Se at 2.42 Å and 1 Mg at 2.81 Å. At a charge of +1 the defect has the localised electron. 24% of its orbital is on one Mg, with 14% on another Mg, 18% in all on two Se and 8% on one S nearby. The first Mg's 2 bonds to S, of 2.41 to 2.93 Å, change by between −0.02 and +0.57 Å, and its 4 bonds to Se, of 2.53 to 3.17 Å, change by between −0.06 and +0.42 Å. The Mg moves 0.39 Å relative to those neighbours.", "These energies put the crystal 17 meV per atom above its competing phases of other formulas, which is within the functional's error, so it is taken as level with them, which narrows the chemical potentials' range or fixes them.", "The following capture's numbers are only for information, and aren't settled, since the energy of one of its two charges isn't. At a charge of +1 the defect can capture a hole from the valence-band top, which frees 2.18 eV. The atoms then move, by 5.2 amu^½ Å in mass-weighted distance, and give 0.82 eV to phonons, so the emission peaks at 1.36 eV. Of that relaxation, 0.22 eV is the correction for the cell's size, mostly for the ions' polarisation beyond it. The motion and its forces are only those within the cell. By the forces that set off that motion, the phonons' mean energy is 30 meV, and so the Huang–Rhys factor is 27. That makes the band 0.37 eV wide at half its height in the cold, and 0.51 eV at 300 K. The two states' parabolas cross 0.56 eV up, which is the classical barrier to capture without light. Any error in HSE06's gap passes into these energies.", "These further numbers aren't settled. A state at a charge of 0 isn't counted, since this method can't put a further, loosely held electron on the same footing as the trapped first one. If it is counted, then by r²SCAN's own states, at +2, +1, 0, −1 and −2, without the trapped one, (+1/0) lies 0.37 eV inside the conduction band. A carrier in a wide orbital is counted from its band edge there, and moves with it from r²SCAN to HSE06. The energy of so spread an electron depends on the cell. At its one k-point, the perfect crystal's lowest empty level lies 0.61 eV above the conduction-band bottom.", "At a charge of +1 the electron is loosely trapped. In our tests such ones came out up to 1.1 eV deeper than in HSE06, so that charge's energy and levels aren't settled. Whether a charge more negative than +1 is stable isn't known, since that turns on an energy that this method can't give.", "These numbers aren't settled, and are only for information. With the Fermi level at the valence-band top, the formation energy came out at 0.90 eV at a charge of +1 and 3.58 eV or less at 0. A bound isn't a run's energy, but that of the next charge with a weakly bound carrier added. A localised carrier's energy is from an orbital of the distorted cell without it, and moves with its band edge from r²SCAN to HSE06. Counted from the valence-band top, the runs put the level (+2/+1) at 2.18 eV.", "With the Fermi level less than 0.64 eV above the valence-band top its energy is below zero, so it would form until it had pushed the Fermi level back."], "on_the_method": {"known_error": "This sort of defect wasn't checked systematically, but donors' levels deeper than 0.1 eV were 0.4 eV from measured ones on average, and anion vacancies' 0.6 eV; formation energies were 0.5 eV off for Schottky and Frenkel pairs, nearly all in halides, and a like calculation of neutral oxygen vacancies was 0.8 eV off."}}, "run_times": {"this_property": ["Our DFT code, r²SCAN single point (10 atoms, 48 k-points): 8 s on 4 vCPUs (AMD EPYC).", "Our DFT code, HSE06 single point with band energies (10 atoms, 64 k-points, bands at 1 k-point): 61 s on 16 vCPUs (AMD EPYC).", "Our DFT code, r²SCAN single point with band energies (10 atoms, 144 k-points, bands at 4 k-points): 11 s on 4 vCPUs (AMD EPYC).", "Our DFT code, r²SCAN DFPT Γ-point phonons, permittivity and Born charges with their ground state (10 atoms, 80 k-points, further k-points of its own for the field's response): 34 s on 16 vCPUs (AMD EPYC).", "pydefect, finite-size charge corrections, 21 runs: 2 to 3 s each on 4 vCPUs, summing to 48 s.", "Its runs, timed or not, include those on the perfect crystal, and any on an element, but not those behind its hull of competing phases."]}}